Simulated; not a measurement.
{"formula": "AgSnO(AsO4)", "space_group": "C2/c", "property": "point defect", "of": {"defect": "Ag on Sn's site"}, "method": {"name": "r²SCAN supercell at one k-point, searched from several starting structures in PBEsol, corrected for its size, and set against HSE06's band edges", "program": "VASP 6.6.1, with our DFT code for the band edges and the permittivity, and pydefect 0.10.1 for the correction"}, "notes": ["Charges from +1 to −3 were calculated, in a supercell of 80 atoms whose images lie 10.4 Å apart. There, at one mean-value k-point, away from Γ, VASP relaxed 16 defect structures with PBEsol, and then, with r²SCAN, the best at each charge that the defect held. A relaxation stops, often at its first step in the second functional, once it is predicted to gain under 4 meV more in the first or 8 meV in the second, and that gain is counted. One that runs out of steps may have up to 50 meV left. The size correction (after Kumagai and Oba) uses a static permittivity of 9.2 to 11.6 by axis.", "Each charge's spin was chosen at a k-point that splits degenerate levels, and in PBEsol unless another came close there, so a higher one may be the true one. Only the nearest neighbours are listed, so longer bonds may be left out.", "The remaining notes are on the crystal's structure and ground state.", "r²SCAN puts Cu's and Ag's filled d levels too high, so such a compound's gap is typically 0.8 to 1.5 eV too narrow, and can close."], "caution": "Some of these results are doubtful; see the notes after them.", "structure": {"cell": {"a": 6.998, "b": 9.05, "c": 7.32, "beta": 114.95}, "sites": [["Ag", "4e", 0, 0.3321, 0.25], ["Sn", "4a", 0, 0, 0], ["As", "4e", 0, 0.6819, 0.25], ["O", "4e", 0, 0.0788, 0.25], ["O", "8f", 0.1032, 0.2114, 0.6235], ["O", "8f", 0.1838, 0.4315, 0.9159]], "relaxed_in": "r²SCAN", "starting_structure": "a calculated one from the Alexandria database"}, "values": {"host_band_gap_eV": 2.3, "stable_charges": null, "transition_levels": [{"charges": "0/-1", "above_valence_band_eV": null, "below_conduction_band_eV": null}, {"charges": "-1/-2", "above_valence_band_eV": null, "below_conduction_band_eV": null}], "formation_energy_with_fermi_level_at_valence_band_top_eV": {"0": null, "-1": null, "-2": 5.66}, "formation_energy_with_fermi_level_in_mid_gap_eV": null, "growth_for_these_energies": {"chemical_potentials_from_elements_at_0_K_eV": {"Ag": 0.0, "Sn": -3.51}, "in_equilibrium_with": ["elemental Ag", "solid SnO₂ from the Materials Project", "solid SnAs₂O₇ (structure by analogy)", "solid Ag₃AsO₄ (structure by analogy)"]}, "unpaired_electrons": {"0": 1, "-1": 0, "-2": 1}}, "ground_state": {"method": "r²SCAN", "program": "our DFT code", "energy_above_hull_meV_per_atom": 2, "magnetic_order": "none"}, "notes_on_the_results": {"notes": ["Aligned by the mean electrostatic potential, HSE06's valence-band top lies 0.92 eV below r²SCAN's, and its conduction-band bottom 0.35 eV above r²SCAN's, whose gap is 1.02 eV with the supercell's settings. These values leave out spin–orbit coupling, which narrows the ground state's gap by 0.05 eV. Unless it is said below, a deep level stays put while those edges move, so its depth changes by that edge's shift.", "At a charge of −2, with one unpaired electron and 50% of the atoms' spin on one Ag, it has 6 O at 2.05 to 2.46 Å, where Sn had 6 O at 1.96 to 2.12 Å. At a charge of −1, it has 4 O at 1.99 to 2.16 Å, where Sn had 6 O at 1.96 to 2.12 Å (of which 2 O are now 2.43 Å away). At a charge of 0, with one unpaired electron and 48% of the atoms' spin on two Ag, it has 6 O at 1.99 to 2.36 Å, where Sn had 6 O at 1.96 to 2.12 Å.", "By these energies the crystal can't form from O₂ at 1000 K and 1 bar (−1.10 eV for O), so, of the growths that its competing phases allow, the one that needs the least of that gas is taken, whether or not it is the best. These energies put the crystal 2 meV per atom above its competing phases of other formulas, which is within the functional's error, so it is taken as level with them, which narrows the chemical potentials' range or fixes them.", "The following capture's numbers are only for information, and aren't settled, since the energy of one of its two charges isn't. At a charge of 0 the defect can capture an electron from the conduction-band bottom, which frees 1.22 eV. The atoms then move, by 5.9 amu^½ Å in mass-weighted distance, and give 0.64 eV to phonons, so the emission peaks at 0.58 eV. Of that relaxation, 0.28 eV is the correction for the cell's size, mostly for the ions' polarisation beyond it. The motion and its forces are only those within the cell. By the forces that set off that motion, the phonons' mean energy is 41 meV, and so the Huang–Rhys factor is 16. That makes the band 0.38 eV wide at half its height in the cold, and 0.47 eV at 300 K. The two states' parabolas cross 0.13 eV up, which is the classical barrier to capture without light. Any error in HSE06's gap passes into these energies. Stiff modes rule the phonons' mean energy, and far softer ones the atoms' motion, so that Huang–Rhys factor can't be trusted. This isn't the light of a transition within Ag's own d or f shells, which wasn't calculated. In our tests in GaN, this method's emission peaks were 0.15 to 0.9 eV too low.", "Where Ag has a partly filled d or f shell, its levels are less sure, since r²SCAN misplaces such a shell. At a charge of −3 a state with two unpaired electrons lay lowest in PBEsol, but had some of its charge in a band. So the one that was kept, with no unpaired electrons, may be an excited state, and that charge more stable than it seems. Not every starting structure settled in the search for a distortion that traps a hole at a charge of −1, so a lower state at a charge of 0 may have been missed.", "This method gives each carrier all of its band edge's move from r²SCAN to HSE06, or none of it, though a carrier may really take a part. Carriers that several atoms near the defect share are given none, which may leave the calculated state too low at a charge of +1, 0 and −1. Carriers in a wide orbital are given all of it, which raises the calculated state by 1.8 eV at a charge of +1, and may be too much. So the energy at a charge of +1, 0 or −1 turns on that, and isn't settled. That leaves the list of stable charges, the formation energy in mid-gap and the levels (0/−1) and (−1/−2) unsettled.", "These further numbers aren't settled. At a charge of 0 the search for a trapped hole found one that is bound by 0.91 eV, but its level reached the gap's other edge, where this method can't follow it. The distortion that traps the hole costs 0.44 eV, so that its light would peak at 0.95 eV.", "These numbers aren't settled, and are only for information. The charges that came out stable are 0, −1 and −2. With the Fermi level at the valence-band top, the formation energy came out at 3.71 eV at a charge of +1, 2.56 eV at 0 and 3.63 eV at −1. Counted from the valence-band top, the runs put the level (0/−1) at 1.07 eV and the level (−1/−2) at 2.04 eV. In mid-gap the formation energy came out at 2.48 eV.", "With the Fermi level at the valence-band top, the formation energy is 9.01 eV at a charge of −3. By these runs that charge is never stable, and in a larger cell the defect may not keep it."], "on_the_method": {"known_error": "This sort of defect wasn't checked systematically, but donors' levels deeper than 0.1 eV were 0.4 eV from measured ones on average, and anion vacancies' 0.6 eV; formation energies were 0.5 eV off for Schottky and Frenkel pairs, nearly all in halides, and a like calculation of neutral oxygen vacancies was 0.8 eV off."}}, "run_times": {"this_property": ["Our DFT code, r²SCAN single point (16 atoms, 45 k-points): 6 s on 4 vCPUs (AMD EPYC).", "Our DFT code, HSE06 single point with band energies (16 atoms, 84 k-points, bands at 2 k-points): 1.9 min on 16 vCPUs (AMD EPYC).", "Our DFT code, r²SCAN single point with band energies (16 atoms, 100 k-points, bands at 4 k-points): 13 s on 4 vCPUs (AMD EPYC).", "Our DFT code, r²SCAN DFPT Γ-point phonons, permittivity and Born charges with their ground state (16 atoms, 120 k-points, further k-points of its own for the field's response): 1.8 min on 16 vCPUs (AMD EPYC).", "pydefect, finite-size charge corrections, 30 runs: 2 to 4 s each on 4 vCPUs (AMD EPYC), summing to 75 s.", "Its runs, timed or not, include those on the perfect crystal, and any on an element, but not those behind its hull of competing phases."]}}